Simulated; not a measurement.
{"material": "amorphous SiO₂/largely crystalline HfO₂ with an oxide layer of 75% Ca and 25% In", "family": "dipole layers between amorphous silica and largely crystalline hafnia", "design": {"dopant": "In", "codopant": "Ca", "share": 75}, "added_cations_1e14_per_cm2": {"Ca": 5.44, "In": 1.81}, "method": "Learned potentials made this structure. NEP89 quenched the two films, and PET-MAD relaxed them, and then, with every mass set to 25 u, melted the middle of the stack at 5000 K, held it at 3200 K for 4.5 ps, cooled it to 1400 K in 9 ps and then to 100 K, and relaxed it. r²SCAN at 500 eV (PAW, Γ point, dipole correction) then relaxed it for up to 12 steps, towards 0.12 eV/Å. Atoms tagged 0 stayed where the potentials put them, and those tagged 2 moved as one body. The undoped stacks' and crystalline oxides' values were calculated beforehand in the DFT code, with the same PAW files. A threshold shift is the vacuum step of a blank, which is the same stack with a layer of HfO₂, less this stack's.", "check_against_measurements": "This method missed its check: for six elements, differences between mean shifts were 0.32 V off, where 0.25 was allowed and predicting no change gives 0.44. That supports a large change's direction, and not its size. The other quantities are unchecked. No measured shift was compared for Ca. No measured shift was compared for In.", "limits": "There is no silicon channel, gate metal or fixed charge, and the layer was put at the interface by hand. The potentials have no explicit long-range electrostatics. PET-MAD's energies favour large dipoles more than r²SCAN's do, so it probably exaggerates differences between layers. The slab's free faces can set its gap. The melt's height is fixed by an assumed volume for each oxide, which the added thickness mostly repeats.", "note": "This is one small glass. Its step scatters from glass to glass by 0.6 to 1.2 V, depending on the layer, so only the mean of many is a prediction. A state's shares are as the DFT code divides it among the atoms, and another division would give other shares.", "zero_of_the_shifts": "The blank only adds HfO₂ to HfO₂, which should shift nothing, yet its vacuum step lies 0.26 ± 0.05 V from that of the stack with no layer, for an unknown cause. So the zero of these shifts is unsure by about that much, and those from the blank were mostly more negative than the measured ones.", "threshold_shift_of_all_cells_V": {"mean": -0.703, "standard_error": 0.071, "cells": 127, "mean_from_the_stack_with_no_layer": -0.442}, "r2SCAN": {"vacuum_step_hafnia_less_silica_eV": 0.939, "slab_gap_eV": 3.396, "highest_filled_state_shares": {"O": 0.95, "Si": 0.0, "Hf": 0.05, "In": 0.0, "Ca": 0.0}, "lowest_empty_state_shares": {"O": 0.67, "Si": 0.29, "Hf": 0.0, "In": 0.01, "Ca": 0.02}, "threshold_shift_V": -2.566, "largest_force_left_eV_per_angstrom": 0.496, "dopants": {"Ca": {"effective_coordination_number": 5.32, "oxygen_bond_angstrom": 2.39, "share_of_its_oxygens_on_Si": 0.78, "share_of_its_oxygens_on_Hf": 0.37}, "In": {"effective_coordination_number": 5.67, "oxygen_bond_angstrom": 2.16, "share_of_its_oxygens_on_Si": 0.58, "share_of_its_oxygens_on_Hf": 0.58}}, "Si_O_Si_bridges": 39, "oxygens_on_one_Si": 19, "O_O_bonds": 0}, "structure_from_the_learned_potentials": {"cell_angstrom": [10.5, 10.5, 29.0], "elements": "O O O Si O Si Si Si O O O O O O Si O Si Si O O O O O O Si O Si O O Si Si Si O Si O O O Si Si O O O O O O O O Si O O O Si O Si O O O O O O Si O Si O Si O Si O Si O Si O O O O O O O Hf O O O O O O Hf Hf Hf O Hf O Hf O O Hf O O O O O O O O O O Hf O O Hf O O O O Hf O Hf Hf O O O O Hf O Hf O O Hf O O O Hf Hf O O Hf Hf Hf Hf O Hf Hf O O Hf O O In O O O Ca O Ca O Ca Ca O Ca In O Ca", "tags": "10100011111111100111100011000101010111110011101110101110000000100111000011211211212212221111122212121121122211221111222221211221111121222221222111111111111111111", "positions_angstrom": [[1.822, 10.224, 11.685], [4.009, 0.845, 5.954], [0.644, 2.937, 15.439], [4.506, 9.771, 6.069], [3.148, 3.468, 6.422], [2.521, 4.906, 7.018], [3.517, 4.794, 9.936], [8.384, 3.054, 9.168], [7.613, 10.08, 11.837], [6.824, 3.344, 8.799], [8.702, 4.172, 12.644], [0.264, 5.66, 11.704], [2.178, 4.254, 10.622], [4.008, 8.497, 11.205], [5.496, 1.419, 13.931], [4.399, 2.02, 8.314], [7.486, 9.611, 6.261], [5.488, 2.598, 9.385], [5.989, 2.946, 13.707], [5.275, 0.521, 12.542], [9.463, 7.686, 13.017], [7.993, 0.663, 6.12], [10.472, 0.589, 6.504], [8.596, 8.468, 5.846], [6.25, 0.206, 11.273], [6.2, 6.912, 11.645], [9.773, 7.464, 6.402], [3.448, 8.718, 5.358], [9.188, 4.302, 8.532], [1.19, 9.742, 16.277], [3.411, 1.947, 7.017], [9.415, 2.778, 12.192], [0.634, 7.739, 5.513], [9.742, 2.812, 16.294], [2.069, 1.305, 7.675], [1.616, 7.726, 12.248], [2.191, 8.485, 16.478], [0.073, 7.261, 11.989], [1.318, 4.457, 11.984], [9.449, 1.315, 12.921], [2.666, 6.396, 6.31], [0.243, 10.16, 8.9], [10.062, 8.114, 10.564], [4.717, 3.73, 10.257], [2.142, 4.469, 13.372], [9.349, 5.873, 6.33], [5.804, 9.754, 10.027], [2.402, 8.779, 11.259], [1.928, 8.286, 9.701], [8.902, 1.745, 8.398], [6.187, 1.624, 10.449], [9.834, 4.478, 7.043], [3.987, 6.084, 10.712], [8.876, 4.656, 14.252], [0.512, 3.026, 12.056], [1.863, 9.152, 7.198], [10.144, 7.732, 7.979], [6.03, 9.548, 5.488], [9.42, 3.087, 6.238], [0.948, 4.583, 7.192], [9.185, 1.55, 6.798], [3.348, 5.159, 8.376], [5.033, 7.319, 10.627], [7.209, 9.273, 7.824], [2.166, 7.961, 6.084], [6.629, 0.621, 14.853], [0.403, 8.477, 9.204], [8.761, 2.635, 10.693], [1.078, 0.036, 7.56], [4.611, 9.432, 7.667], [5.838, 8.989, 8.622], [5.655, 7.423, 9.01], [5.658, 5.529, 17.351], [3.464, 9.2, 19.178], [1.491, 4.429, 23.589], [3.211, 5.967, 15.558], [5.103, 8.348, 15.157], [3.93, 0.92, 23.639], [6.325, 9.437, 16.254], [8.192, 1.967, 19.118], [1.526, 2.682, 21.633], [5.686, 8.067, 17.658], [1.49, 0.929, 23.586], [6.743, 7.923, 23.59], [9.162, 1.239, 16.438], [5.368, 4.423, 22.116], [0.119, 4.426, 22.114], [8.036, 6.172, 23.214], [2.572, 4.166, 19.408], [6.47, 2.759, 19.51], [5.516, 0.988, 19.999], [1.618, 6.1, 19.379], [3.311, 6.416, 18.356], [3.933, 4.422, 23.64], [5.367, 0.921, 22.117], [9.18, 0.925, 23.642], [0.786, 7.923, 19.871], [1.528, 9.674, 21.632], [8.008, 8.872, 15.259], [9.183, 4.424, 23.64], [0.177, 4.535, 20.003], [8.354, 6.639, 18.138], [9.499, 2.677, 21.824], [2.481, 1.222, 18.755], [7.662, 4.554, 19.496], [8.034, 9.672, 23.215], [9.504, 9.677, 21.826], [4.251, 2.672, 21.826], [5.406, 9.62, 19.159], [5.388, 2.835, 17.739], [6.778, 6.174, 21.631], [9.502, 6.174, 21.82], [8.67, 3.976, 16.901], [4.103, 4.464, 18.107], [5.729, 7.839, 20.075], [9.13, 0.499, 18.359], [8.033, 2.674, 23.217], [4.252, 9.671, 21.824], [6.779, 9.668, 21.633], [6.742, 4.426, 23.587], [1.492, 7.922, 23.583], [1.726, 4.661, 15.343], [1.528, 6.17, 21.628], [9.335, 4.902, 18.487], [0.01, 2.792, 17.899], [4.253, 6.172, 21.824], [0.116, 0.927, 22.116], [0.406, 9.837, 17.759], [0.164, 0.808, 19.964], [5.26, 4.505, 19.883], [1.657, 9.757, 19.488], [1.275, 2.621, 19.438], [9.184, 7.922, 23.636], [4.061, 1.439, 14.667], [0.119, 7.923, 22.112], [5.371, 7.921, 22.117], [2.783, 6.171, 23.212], [2.782, 2.673, 23.215], [3.932, 7.921, 23.64], [6.56, 6.297, 19.03], [2.784, 9.67, 23.214], [6.776, 2.672, 21.634], [6.739, 0.922, 23.587], [3.906, 7.47, 16.571], [8.772, 3.115, 14.821], [10.235, 5.41, 14.774], [8.805, 0.216, 14.621], [1.978, 0.571, 15.896], [4.984, 0.04, 17.299], [2.999, 3.56, 16.619], [9.758, 10.379, 11.177], [0.079, 9.503, 15.12], [6.574, 3.866, 15.905], [7.537, 9.885, 18.121], [7.258, 7.992, 13.276], [6.296, 4.717, 12.454], [0.574, 5.817, 17.651], [1.982, 1.146, 13.697], [3.603, 1.494, 16.844], [7.53, 5.544, 14.42], [9.593, 7.372, 15.969]]}, "structure_after_r2SCAN": {"cell_angstrom": [10.5, 10.5, 29.0], "elements": "O O O Si O Si Si Si O O O O O O Si O Si Si O O O O O O Si O Si O O Si Si Si O Si O O O Si Si O O O O O O O O Si O O O Si O Si O O O O O O Si O Si O Si O Si O Si O Si O O O O O O O Hf O O O O O O Hf Hf Hf O Hf O Hf O O Hf O O O O O O O O O O Hf O O Hf O O O O Hf O Hf Hf O O O O Hf O Hf O O Hf O O O Hf Hf O O Hf Hf Hf Hf O Hf Hf O O Hf O O In O O O Ca O Ca O Ca Ca O Ca In O Ca", "tags": "10100011111111100111100011000101010111110011101110101110000000100111000011211211212212221111122212121121122211221111222221211221111121222221222111111111111111111", "positions_angstrom": [[1.715, 10.437, 11.356], [4.009, 0.845, 5.954], [0.399, 3.13, 14.972], [4.506, 9.771, 6.069], [3.148, 3.468, 6.422], [2.521, 4.906, 7.018], [3.496, 4.82, 9.947], [8.362, 3.075, 9.182], [7.474, 10.305, 12.03], [6.81, 3.406, 8.757], [8.543, 4.655, 12.134], [0.244, 6.007, 11.465], [2.135, 4.386, 10.64], [3.848, 8.555, 11.126], [5.212, 1.731, 13.622], [4.399, 2.02, 8.314], [7.486, 9.611, 6.261], [5.49, 2.63, 9.341], [5.833, 3.188, 13.292], [4.962, 0.739, 12.284], [9.236, 7.764, 13.01], [7.993, 0.663, 6.12], [10.472, 0.589, 6.504], [8.596, 8.468, 5.846], [6.139, 0.29, 11.258], [6.146, 7.119, 11.55], [9.773, 7.464, 6.402], [3.448, 8.718, 5.358], [9.188, 4.302, 8.532], [0.967, 9.947, 15.779], [3.411, 1.947, 7.017], [9.254, 3.064, 12.283], [0.634, 7.739, 5.513], [9.445, 2.986, 15.728], [2.069, 1.305, 7.675], [1.4, 8.083, 12.33], [1.835, 8.578, 15.908], [-0.1, 7.516, 11.981], [1.196, 4.781, 11.932], [9.606, 1.452, 12.701], [2.666, 6.396, 6.31], [0.243, 10.16, 8.9], [9.874, 8.365, 10.574], [4.679, 3.716, 10.232], [1.948, 4.965, 13.327], [9.349, 5.873, 6.33], [5.849, 9.69, 10.07], [2.254, 8.928, 11.205], [1.782, 8.2, 9.731], [8.902, 1.745, 8.398], [6.251, 1.584, 10.268], [9.834, 4.478, 7.043], [4.065, 6.083, 10.702], [8.588, 5.02, 13.781], [0.344, 3.403, 12.048], [1.863, 9.152, 7.198], [10.144, 7.732, 7.979], [6.03, 9.548, 5.488], [9.42, 3.087, 6.238], [0.948, 4.583, 7.192], [9.185, 1.55, 6.798], [3.348, 5.159, 8.376], [4.945, 7.442, 10.584], [7.209, 9.273, 7.824], [2.166, 7.961, 6.084], [6.33, 0.885, 14.503], [0.29, 8.504, 9.241], [8.69, 2.649, 10.702], [1.078, 0.036, 7.56], [4.611, 9.432, 7.667], [5.838, 8.989, 8.622], [5.655, 7.423, 9.01], [5.295, 5.974, 16.952], [3.056, 9.572, 18.56], [1.005, 4.823, 23.016], [3.053, 5.9, 15.655], [4.931, 8.51, 14.771], [3.444, 1.314, 23.066], [6.067, 9.759, 15.895], [7.721, 2.338, 18.397], [1.04, 3.077, 21.06], [5.354, 8.426, 17.257], [1.004, 1.323, 23.013], [6.256, 8.318, 23.017], [8.843, 1.463, 15.85], [4.881, 4.817, 21.543], [-0.367, 4.82, 21.541], [7.55, 6.566, 22.641], [2.208, 4.656, 19.128], [6.046, 3.117, 18.954], [5.058, 1.4, 19.446], [1.158, 6.498, 18.904], [2.908, 6.879, 18.04], [3.446, 4.816, 23.067], [4.881, 1.316, 21.544], [8.694, 1.319, 23.069], [0.308, 8.304, 19.302], [1.042, 10.068, 21.059], [7.816, 9.134, 15.069], [8.697, 4.818, 23.066], [-0.29, 4.913, 19.389], [8.062, 6.879, 17.578], [9.013, 3.071, 21.251], [2.145, 1.53, 18.416], [7.3, 4.851, 18.908], [7.548, 10.066, 22.642], [9.018, 10.071, 21.253], [3.764, 3.066, 21.253], [5.02, 9.994, 18.718], [4.902, 3.283, 17.203], [6.291, 6.569, 21.058], [9.016, 6.569, 21.248], [8.292, 4.161, 16.093], [3.631, 4.937, 17.682], [5.274, 8.18, 19.562], [8.768, 0.858, 17.836], [7.546, 3.068, 22.644], [3.766, 10.065, 21.251], [6.292, 10.063, 21.06], [6.256, 4.82, 23.014], [1.006, 8.317, 23.01], [1.276, 4.936, 15.3], [1.042, 6.565, 21.054], [8.916, 5.077, 17.818], [-0.439, 3.104, 17.351], [3.766, 6.566, 21.251], [-0.37, 1.322, 21.543], [0.083, 10.098, 17.198], [-0.27, 1.219, 19.37], [4.902, 4.907, 19.358], [1.273, 10.141, 18.961], [1.0, 3.058, 18.822], [8.698, 8.316, 23.063], [3.789, 1.959, 14.345], [-0.367, 8.317, 21.538], [4.884, 8.315, 21.544], [2.297, 6.565, 22.639], [2.296, 3.068, 22.642], [3.446, 8.315, 23.067], [6.249, 6.659, 18.596], [2.298, 10.065, 22.641], [6.29, 3.066, 21.061], [6.253, 1.317, 23.014], [3.678, 7.726, 16.218], [8.695, 3.33, 13.963], [9.921, 5.648, 14.458], [8.512, 0.312, 14.059], [1.874, 0.711, 15.526], [4.724, 0.391, 16.854], [2.231, 3.718, 16.739], [9.661, 10.762, 10.867], [-0.074, 9.845, 14.556], [6.046, 4.334, 15.432], [7.198, 10.195, 17.747], [6.953, 7.96, 13.342], [6.18, 4.873, 11.932], [0.308, 5.968, 16.996], [1.584, 1.427, 13.419], [3.313, 1.843, 16.517], [7.182, 5.766, 14.009], [9.537, 7.717, 15.564]]}, "run_times": ["melt and quench of 2 cells with the learned potential PET-MAD, 64 runs (161 atoms): 2,178 to 7,550 s each on 4 vCPUs (AMD EPYC, Intel Xeon).", "r²SCAN relaxation, 127 runs (161 atoms): 115 to 838 s each on 16 vCPUs (AMD EPYC, Intel Xeon).", "HSE06 single point, 4 runs (161 atoms): 594 to 730 s each on 16 vCPUs (AMD EPYC)."]}